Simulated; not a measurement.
{"formula": "Na2UO2(BO3)", "space_group": "Cmcm", "property": "altermagnetism and spin splitting", "method": {"name": "r²SCAN+U (U = 1 eV on uranium)", "program": "dft", "known_error": "Its classing of a given order agreed with a second analysis for all 137 antiferromagnets in our tests, so it is as sure as the calculated order and structure."}, "notes": ["These values belong to the calculated collinear order, which may well not be the real one, and another order would have others.", "The values leave out spin–orbit coupling.", "The remaining notes are on the crystal's structure and ground state.", "The moments on uranium are the spins alone, without the orbital moment, which opposes the spin and is usually as large or larger. The real moments on uranium, and their order, may be quite different, or they may vanish.", "In our tests on UO₂, CeO₂ and CeF₃, the gap in r²SCAN+U was about 1 to 3 eV too narrow (against the measured gaps in Chen and Kaltsoyannis, J. Phys. Chem. C 126, 11426, 2022; Lukens et al., Chemical Science, 2023; and Itoh et al., Journal of Luminescence, 2009).", "With spin–orbit coupling a gap in r²SCAN+U is usually too narrow, so it needn't be nearer the real one than the gap without.", "r²SCAN+U can choose the wrong magnetic order, or give one to a crystal that really has none."], "structure": {"cell": {"a": 9.941, "b": 6.626, "c": 6.972}, "sites": [["Na", "8e", 0.1873, 0, 0], ["U", "4c", 0, 0.356, 0.25], ["B", "4c", 0, 0.802, 0.25], ["O", "4c", 0, 0.0074, 0.25], ["O", "8f", 0, 0.3075, 0.5826], ["O", "8g", 0.1924, 0.3424, 0.25]], "relaxed_in": "r²SCAN+U (U = 1 eV on uranium)", "starting_structure": "a calculated one from the Open Quantum Materials Database"}, "values": {"is_altermagnet": false, "largest_spin_moment_within_a_sphere_μB": 0.78}, "ground_state": {"method": "r²SCAN+U", "program": "dft", "energy_above_hull_meV_per_atom": 0, "magnetic_order": "antiferromagnetic"}, "notes_on_the_results": {"notes": ["In the calculated order, spins are opposed in all of the U–U pairs at 3.97 Å. The real crystal's pattern can be another.", "It isn't an altermagnet, since an inversion takes one spin's atoms to the other's, which makes the two spins' bands the same at every k-point. None of the orders that were searched is one."]}}